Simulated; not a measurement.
{"material": "Mo(110) on V-ended V₂AlC(0001) (211 MAX structure)", "family": "metal films on ceramics with which they would react", "design": {"metal": "Mo(110)", "substrate": "V2AlC(0001):V"}, "interface": "Mo(110) on V-ended V₂AlC(0001) (211 MAX structure)", "metal_structure": "bcc", "model": "A clean film on a clean face, at 0 K. It is strained to a common cell with at least six of its atoms to a layer, and never to a smaller one or a multiple of that, even where the two lattices match, so it usually meets the face at many different sites. The work of adhesion is the work to part them, or twice the metal's surface energy if that is less. The contact angle follows from it by the Young–Dupré equation.", "method": "r²SCAN+rVV10 with PAW at 450 eV, in the DFT code. The learned potential PET-MAD searched for the face's reconstruction and the film's placing, and DFT relaxed the lowest that it found, with the ceramic's lower half held and the film's outer layers rigid. There is no dipole correction. Each material's crystal and surface energy, and an insulator's band edges, were calculated once beforehand, and aren't among this design's timed runs.", "check_against_measurements": {"summary": "This method failed its check. On 45 pairs that would react, changes in the work of adhesion were 1.3 J/m² from those of liquid drops, mostly read at second hand, where 0.45 was allowed and predicting none gives 0.94. Under half of the large changes had the right sign. The drops' works were divided by 0.78, for temperature. A real drop lies on the products of its reaction, while this film lies on the unreacted crystal. The angle was not scored, and the height and any barrier are unchecked.", "properties": {}}, "known_limit": "The work to part is the strained film's, while the metal's surface energy is the unstrained one. The contact angle, the cap on the work of adhesion and any interface energy therefore mix the two, and may be biased where the strain changes the film's area by over 5%, as it does in this cell. The size of that bias wasn't calculated.", "warnings": ["This face's ending names its highest atoms, or an ionic crystal's highest cation, which needn't make up its whole outer plane."], "work_of_adhesion_J_per_m2": 6.12, "work_to_part_J_per_m2": 6.12, "work_to_part_before_sides_relax_J_per_m2": 6.33, "work_to_part_by_PET_MAD_J_per_m2": 5.83, "given_back_as_sides_relax_J_per_m2": {"film": 0.07, "ceramic": 0.15}, "contact_angle_degrees": 35, "metal_surface_energy_J_per_m2": 3.37, "ceramic_surface_energy_mean_of_both_faces_J_per_m2": 2.72, "first_layer_above_highest_ceramic_atom_angstrom": 2.27, "first_layer_to_nearest_ceramic_atom": {"Mo–Al": {"least_angstrom": 6.79, "mean_angstrom": 6.82, "film_atoms": 12, "film_atoms_near_the_least": 12, "near_means_within_angstrom": 0.35}, "Mo–V": {"least_angstrom": 2.62, "mean_angstrom": 2.66, "film_atoms": 12, "film_atoms_near_the_least": 12, "near_means_within_angstrom": 0.35}, "Mo–C": {"least_angstrom": 3.46, "mean_angstrom": 3.55, "film_atoms": 12, "film_atoms_near_the_least": 12, "near_means_within_angstrom": 0.35}}, "in_the_top_angstrom_of_a_cell_of_the_bare_face": "1 V", "area_angstrom2": 79.0, "film_principal_strains": [-0.0135, -0.0447], "angle_as_laid_between_film_shortest_in_plane_bond_and_face_shortest_repeat_degrees": 0.0, "k_mesh": [5, 2, 1], "crystals": ["V₂AlC is indexed in P63/mmc, with a = 2.880 Å, c = 13.098 Å, as DFT relaxed it. It started from the Materials Project's entry mp-1025497, which PET-MAD relaxed first."], "structure_relaxed_by_PET_MAD": {"cell_angstrom": [[-0.0, 4.988, 0.0], [-15.84, -2.494, 0.0], [0.0, 0.0, 31.085]], "elements": ["Al", "Al", "Al", "Al", "Al", "Al", "Al", "Al", "Al", "Al", "Al", "V", "V", "V", "V", "V", "V", "V", "V", "V", "V", "V", "C", "C", "C", "C", "C", "C", "C", "C", "C", "C", "C", "V", "V", "V", "V", "V", "V", "V", "V", "V", "V", "V", "Al", "Al", "Al", "Al", "Al", "Al", "Al", "Al", "Al", "Al", "Al", "V", "V", "V", "V", "V", "V", "V", "V", "V", "V", "V", "C", "C", "C", "C", "C", "C", "C", "C", "C", "C", "C", "V", "V", "V", "V", "V", "V", "V", "V", "V", "V", "V", "Mo", "Mo", "Mo", "Mo", "Mo", "Mo", "Mo", "Mo", "Mo", "Mo", "Mo", "Mo", "Mo", "Mo", "Mo", "Mo", "Mo", "Mo", "Mo", "Mo", "Mo", "Mo", "Mo", "Mo", "Mo", "Mo", "Mo", "Mo", "Mo", "Mo", "Mo", "Mo", "Mo", "Mo", "Mo", "Mo", "Mo", "Mo", "Mo", "Mo", "Mo", "Mo", "Mo", "Mo", "Mo", "Mo", "Mo", "Mo"], "positions_angstrom": [[-14.399, 1.662, 5.5], [-11.519, 1.662, 5.5], [-12.959, -0.832, 5.5], [-8.639, 1.662, 5.5], [-10.079, -0.832, 5.5], [-5.759, 1.662, 5.5], [-7.199, -0.832, 5.5], [-2.879, 1.662, 5.5], [-4.319, 4.156, 5.5], [-15.839, -0.832, 5.5], [-1.439, 4.156, 5.5], [-12.96, 0.832, 7.651], [-10.08, 0.832, 7.651], [-11.52, -1.663, 7.651], [-7.2, 0.832, 7.651], [-8.64, 3.326, 7.651], [-4.32, 0.832, 7.651], [-5.76, 3.326, 7.651], [-1.44, 0.832, 7.651], [-2.88, 3.326, 7.651], [-14.4, -1.663, 7.651], [-0.0, 3.326, 7.651], [-14.4, -0.0, 8.779], [-11.52, -0.0, 8.779], [-12.96, 2.494, 8.779], [-8.64, -0.0, 8.779], [-10.08, 2.494, 8.779], [-5.76, -0.0, 8.779], [-7.2, 2.494, 8.779], [-2.88, -0.0, 8.779], [-4.32, 2.494, 8.779], [-0.0, 4.988, 8.779], [-1.44, 2.494, 8.779], [-14.4, 1.663, 9.905], [-11.52, 1.663, 9.905], [-12.96, -0.831, 9.905], [-8.64, 1.663, 9.905], [-10.08, -0.831, 9.905], [-5.76, 1.663, 9.905], [-7.2, -0.831, 9.905], [-2.88, 1.663, 9.905], [-4.32, 4.157, 9.905], [-0.0, 1.663, 9.905], [-1.44, 4.157, 9.905], [-12.959, 0.837, 12.062], [-10.078, 0.854, 12.068], [-11.518, -1.646, 12.063], [-7.202, 0.842, 12.078], [-8.64, 3.346, 12.073], [-4.325, 0.816, 12.08], [-5.764, 3.323, 12.08], [-1.443, 0.807, 12.072], [-2.884, 3.303, 12.078], [-14.4, -1.67, 12.064], [-0.002, 3.307, 12.067], [-14.402, 1.644, 14.232], [-11.525, 1.704, 14.236], [-12.964, -0.819, 14.23], [-8.641, 1.715, 14.264], [-10.085, -0.775, 14.248], [-5.759, 1.654, 14.272], [-7.199, -0.804, 14.272], [-2.876, 1.6, 14.258], [-4.317, 4.115, 14.267], [0.001, 1.617, 14.238], [-1.437, 4.095, 14.247], [-14.391, -0.029, 15.342], [-11.528, 0.046, 15.337], [-12.96, 2.504, 15.334], [-8.652, 0.073, 15.366], [-10.092, 2.565, 15.349], [-5.762, 0.007, 15.394], [-7.208, 2.542, 15.385], [-2.866, -0.077, 15.391], [-4.312, 2.452, 15.395], [0.015, 4.927, 15.356], [-1.422, 2.413, 15.374], [-12.962, 0.843, 16.5], [-10.122, 0.93, 16.506], [-11.547, -1.601, 16.502], [-7.217, 0.9, 16.519], [-8.68, 3.432, 16.509], [-4.282, 0.781, 16.52], [-5.743, 3.335, 16.52], [-1.387, 0.718, 16.517], [-2.826, 3.224, 16.52], [-14.377, -1.703, 16.503], [0.043, 3.239, 16.51], [-7.027, 3.039, 18.837], [-5.704, 5.807, 18.815], [-9.644, 2.537, 18.803], [-8.343, 5.267, 18.844], [-12.28, 2.182, 18.75], [-10.956, 4.838, 18.767], [-14.942, 1.89, 18.76], [-13.611, 4.531, 18.749], [-17.576, 1.544, 18.817], [-16.265, 4.225, 18.783], [-20.213, 1.083, 18.825], [-18.887, 3.82, 18.84], [-6.35, 4.428, 21.098], [-5.037, 2.157, 21.094], [-9.001, 3.991, 21.075], [-7.672, 1.714, 21.088], [-11.638, 3.577, 21.038], [-10.323, 1.287, 21.058], [-14.271, 3.192, 21.03], [-12.953, 0.889, 21.028], [-16.907, 2.799, 21.062], [-15.588, 0.505, 21.045], [-19.559, 2.378, 21.083], [-18.233, 0.098, 21.073], [-7.014, 3.082, 23.362], [-5.694, 5.784, 23.362], [-9.654, 2.666, 23.362], [-8.334, 5.368, 23.362], [-12.294, 2.251, 23.362], [-10.974, 4.953, 23.362], [-14.934, 1.835, 23.362], [-13.614, 4.537, 23.362], [-17.574, 1.419, 23.362], [-16.254, 4.121, 23.362], [-20.214, 1.004, 23.362], [-18.894, 3.706, 23.362], [-6.354, 4.433, 25.585], [-5.034, 2.147, 25.585], [-8.994, 4.017, 25.585], [-7.674, 1.731, 25.585], [-11.634, 3.602, 25.585], [-10.314, 1.315, 25.585], [-14.274, 3.186, 25.585], [-12.954, 0.9, 25.585], [-16.914, 2.77, 25.585], [-15.594, 0.484, 25.585], [-19.554, 2.354, 25.585], [-18.234, 0.068, 25.585]]}, "structure_relaxed_by_DFT": {"cell_angstrom": [[-0.0, 4.988, 0.0], [-15.84, -2.494, 0.0], [0.0, 0.0, 31.085]], "elements": ["Al", "Al", "Al", "Al", "Al", "Al", "Al", "Al", "Al", "Al", "Al", "V", "V", "V", "V", "V", "V", "V", "V", "V", "V", "V", "C", "C", "C", "C", "C", "C", "C", "C", "C", "C", "C", "V", "V", "V", "V", "V", "V", "V", "V", "V", "V", "V", "Al", "Al", "Al", "Al", "Al", "Al", "Al", "Al", "Al", "Al", "Al", "V", "V", "V", "V", "V", "V", "V", "V", "V", "V", "V", "C", "C", "C", "C", "C", "C", "C", "C", "C", "C", "C", "V", "V", "V", "V", "V", "V", "V", "V", "V", "V", "V", "Mo", "Mo", "Mo", "Mo", "Mo", "Mo", "Mo", "Mo", "Mo", "Mo", "Mo", "Mo", "Mo", "Mo", "Mo", "Mo", "Mo", "Mo", "Mo", "Mo", "Mo", "Mo", "Mo", "Mo", "Mo", "Mo", "Mo", "Mo", "Mo", "Mo", "Mo", "Mo", "Mo", "Mo", "Mo", "Mo", "Mo", "Mo", "Mo", "Mo", "Mo", "Mo", "Mo", "Mo", "Mo", "Mo", "Mo", "Mo"], "positions_angstrom": [[-14.399, 1.662, 5.5], [-11.519, 1.662, 5.5], [-12.959, -0.832, 5.5], [-8.639, 1.662, 5.5], [-10.079, -0.832, 5.5], [-5.759, 1.662, 5.5], [-7.199, -0.832, 5.5], [-2.879, 1.662, 5.5], [-4.319, 4.156, 5.5], [-15.839, -0.832, 5.5], [-1.439, 4.156, 5.5], [-12.96, 0.832, 7.651], [-10.08, 0.832, 7.651], [-11.52, -1.663, 7.651], [-7.2, 0.832, 7.651], [-8.64, 3.326, 7.651], [-4.32, 0.832, 7.651], [-5.76, 3.326, 7.651], [-1.44, 0.832, 7.651], [-2.88, 3.326, 7.651], [-14.4, -1.663, 7.651], [-0.0, 3.326, 7.651], [-14.4, -0.0, 8.779], [-11.52, -0.0, 8.779], [-12.96, 2.494, 8.779], [-8.64, -0.0, 8.779], [-10.08, 2.494, 8.779], [-5.76, -0.0, 8.779], [-7.2, 2.494, 8.779], [-2.88, -0.0, 8.779], [-4.32, 2.494, 8.779], [-0.0, 4.988, 8.779], [-1.44, 2.494, 8.779], [-14.4, 1.663, 9.905], [-11.52, 1.663, 9.905], [-12.96, -0.831, 9.905], [-8.64, 1.663, 9.905], [-10.08, -0.831, 9.905], [-5.76, 1.663, 9.905], [-7.2, -0.831, 9.905], [-2.88, 1.663, 9.905], [-4.32, 4.157, 9.905], [0.0, 1.663, 9.905], [-1.44, 4.157, 9.905], [-12.954, 0.838, 12.048], [-10.077, 0.854, 12.051], [-11.515, -1.645, 12.048], [-7.205, 0.842, 12.057], [-8.641, 3.345, 12.055], [-4.325, 0.816, 12.06], [-5.766, 3.323, 12.059], [-1.441, 0.807, 12.056], [-2.884, 3.302, 12.059], [-14.396, -1.67, 12.049], [0.002, 3.307, 12.052], [-14.397, 1.649, 14.193], [-11.526, 1.71, 14.202], [-12.961, -0.812, 14.194], [-8.652, 1.715, 14.219], [-10.09, -0.771, 14.212], [-5.772, 1.652, 14.215], [-7.213, -0.806, 14.219], [-2.88, 1.602, 14.205], [-4.327, 4.113, 14.211], [0.006, 1.62, 14.196], [-1.436, 4.097, 14.201], [-14.396, -0.023, 15.31], [-11.531, 0.053, 15.308], [-12.964, 2.511, 15.306], [-8.659, 0.074, 15.328], [-10.096, 2.569, 15.318], [-5.773, -0.002, 15.339], [-7.219, 2.54, 15.336], [-2.872, -0.077, 15.336], [-4.32, 2.445, 15.338], [0.009, 4.931, 15.32], [-1.43, 2.416, 15.33], [-12.971, 0.849, 16.463], [-10.124, 0.936, 16.47], [-11.554, -1.593, 16.467], [-7.208, 0.895, 16.468], [-8.674, 3.432, 16.468], [-4.287, 0.765, 16.458], [-5.74, 3.318, 16.465], [-1.4, 0.724, 16.466], [-2.839, 3.224, 16.462], [-14.387, -1.699, 16.463], [0.031, 3.243, 16.464], [-7.01, 3.08, 18.774], [-5.687, 5.837, 18.75], [-9.63, 2.568, 18.75], [-8.324, 5.304, 18.784], [-12.27, 2.19, 18.702], [-10.946, 4.858, 18.717], [-14.926, 1.872, 18.71], [-13.6, 4.525, 18.701], [-17.56, 1.511, 18.751], [-16.247, 4.195, 18.729], [-20.197, 1.085, 18.754], [-18.875, 3.8, 18.758], [-6.344, 4.443, 21.04], [-5.02, 2.164, 21.034], [-8.997, 4.006, 21.023], [-7.67, 1.73, 21.033], [-11.628, 3.587, 20.996], [-10.315, 1.299, 21.01], [-14.254, 3.189, 20.992], [-12.941, 0.892, 20.988], [-16.888, 2.792, 21.009], [-15.57, 0.498, 21.001], [-19.535, 2.376, 21.024], [-18.21, 0.092, 21.017], [-7.004, 3.087, 23.284], [-5.684, 5.789, 23.284], [-9.644, 2.672, 23.284], [-8.324, 5.374, 23.284], [-12.284, 2.256, 23.284], [-10.964, 4.958, 23.284], [-14.924, 1.84, 23.284], [-13.604, 4.542, 23.284], [-17.564, 1.424, 23.284], [-16.244, 4.126, 23.284], [-20.204, 1.009, 23.284], [-18.884, 3.711, 23.284], [-6.344, 4.438, 25.507], [-5.024, 2.152, 25.507], [-8.984, 4.022, 25.507], [-7.664, 1.736, 25.507], [-11.624, 3.607, 25.507], [-10.304, 1.32, 25.507], [-14.264, 3.191, 25.507], [-12.944, 0.905, 25.507], [-16.904, 2.775, 25.507], [-15.584, 0.489, 25.507], [-19.544, 2.36, 25.507], [-18.224, 0.073, 25.507]]}, "notes_on_the_results": {"warnings": ["The ceramic itself would cleave for less than the work of adhesion, at 5.44 J/m².", "By PET-MAD's energies of known phases, these two would react, by 0.05 eV an atom. This is their contact before any new phase has grown."]}, "run_times": ["search of a film's placings with PET-MAD (136 atoms): 59 s on 16 vCPUs (AMD EPYC).", "r²SCAN+rVV10 relaxation of a slab, 5 runs (48 to 136 atoms): 34 to 272 s each on 16 vCPUs (Intel Xeon)."]}